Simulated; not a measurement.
{"reaction": "AlH2(NEtMe) → AlH + HNEtMe", "what": "Reductive elimination of H–NEtMe from (ethylmethylamido)dihydridoaluminium, in the gas", "ligands": {"NEtMe": "ethylmethylamido"}, "about": "Each species is calculated as one uncharged molecule in vacuum, in its lowest form found, whatever its form in a real solid, liquid or vapour. Molecules are chosen to fill series, and some have never been made.", "series": ["Reductive elimination of H–NEtMe from MH2(NEtMe), in the gas", "Reductive elimination of H–X from AlH2X, in the gas"], "method": {"program": "The DFT code, in Gaussian basis sets, with all electrons and scalar relativity (X2C).", "structures": "Shapes, conformers and spins were searched with the learned potential OrbMol-v2. The lowest few of each spin were then relaxed in PBE0-D3(BJ), which also gave the harmonic vibrations. That used x2c-TZVPPall on C and H, and the energies' basis on other atoms.", "energies": "Single points on those structures, each with a search for lower electronic states, in x2c-TZVPPall (quadruple zeta from K on) with added diffuse functions, and with no counterpoise correction. Open shells are unrestricted, and so is a singlet where that lowers it. Each species has the spin that is lowest in ωB97M-V, which is the main method. ωB97M(2) is a double hybrid.", "CCSD(T)": "On restricted Hartree–Fock orbitals, in x2c-TZVPPall, plus MP2's change on going to x2c-QZVPPall with added diffuse functions. Hf to Hg instead have cc-pwCVTZ-PP and cc-pwCVQZ-PP, with core potentials. The valence is correlated, with any shells just under it, and the rest is frozen. It isn't extrapolated to a complete basis.", "thermal_terms": "An ideal gas at 1 bar, of rigid rotors with PBE0-D3(BJ)'s unscaled harmonic vibrations. The entropy of modes under about 100 cm⁻¹ is damped by Grimme's formula. Only one conformer counts, so entropies and free energies of floppy molecules are rough. All the methods share these terms, and the spin–orbit shift.", "charges_and_bond_orders": "Intrinsic charges and spin populations come from the DFT code's own form of intrinsic atomic orbitals, and bond orders are Wiberg–Mayer indices in similar orbitals.", "spin_orbit_coupling": "Only degenerate radicals' first-order lowering is counted, from their PBE0 orbitals, or for a free atom from the DFT code's built-in PBE atom."}, "check_against_measurements": "This reaction counts as unchecked, as the check had too few cases like it. On 16 measured enthalpies of reductive elimination (of H2, CH4, SiH4 or a halogen, mostly from groups 13 and 14), ωB97M-V is off by a mean of 11 kJ/mol (3.7%), and passes the marks that were set beforehand.", "check_of_the_search": "Of 139 random reactions that were searched again, with 2.5 times the effort and other random starts, 0 of 263 species and 2 of 32 saddles came out over 4 kJ/mol lower. The largest fall in a barrier was 41 kJ/mol (13%). The reaction enthalpies moved by a mean of 0.1 kJ/mol (0.04%). That leaves out 1 whose repeat hadn't ended.", "doubts": ["Some of these results are doubtful; see the notes after them."], "products_less_reactants": {"enthalpy_at_298_K_kJ_per_mol": {"ωB97M-V": 205.2, "PBE0-D3(BJ)": 210.7, "r²SCAN-D4": 231.5, "ωB97M(2)": 208.4, "CCSD(T)": 208.8}, "agreement": "The 5 values agree on its sign. They span 26 kJ/mol, or 13% of ωB97M-V's.", "its_parts_kJ_per_mol": {"ωB97M-V electronic energy": 200.7, "spin–orbit shift": 0.0, "PBE0-D3(BJ) zero-point energy": 1.3, "heating to 298 K": 3.2}, "PBE0-D3(BJ)_entropy_at_298_K_J_per_mol_K": 142, "ωB97M-V_Gibbs_energy_at_1_bar_kJ_per_mol": {"298 K": 163, "500 K": 134, "700 K": 107}, "D3(BJ)_dispersion's_part_of_PBE0's_value_kJ_per_mol": 7.9}, "barrier": {"path": "One step, in the reactant's spin, in which a hydrogen moves from the centre to the ligand, which leaves. No other mechanism was searched, and one may be faster.", "search": "It's the lowest found in 24 tries with the learned potential OrbMol-v2, refined in PBE0-D3(BJ). Only the potential's own saddle, which lies close by, was followed downhill to both sides.", "check_against_measurements": "This reaction counts as unchecked, as the check had too few cases like it. A check on 9 measured activation energies (of β-hydride elimination from alkyls of B, Al and Ga, and of the decay of SiH4, Si2H6 and GeH4) missed its marks, as only 5 gave a saddle in PBE0. With ωB97M-V added for such saddles, 9 of the same cases give one, and ωB97M-V is off by a mean of 10 kJ/mol (6.3%), and most on Si2H6, whose saddle lies under its products. Its changes between like molecules are 83% off, and too few are clear for a verdict.", "from_the_separate_reactants_to_the_saddle_without_tunnelling": {"enthalpy_at_298_K_kJ_per_mol": {"ωB97M-V": 285.3, "PBE0-D3(BJ)": 264.2, "r²SCAN-D4": 257.5, "ωB97M(2)": 285.9, "CCSD(T)": 272.7}, "agreement": "The 5 values agree on its sign. They span 28 kJ/mol, or 10% of ωB97M-V's.", "its_parts_kJ_per_mol": {"ωB97M-V electronic energy": 292.3, "spin–orbit shift": 0.0, "PBE0-D3(BJ) zero-point energy": -6.6, "heating to 298 K": -0.5}, "PBE0-D3(BJ)_entropy_at_298_K_J_per_mol_K": -2, "ωB97M-V_Gibbs_energy_at_1_bar_kJ_per_mol": {"298 K": 286, "500 K": 287, "700 K": 288}, "D3(BJ)_dispersion's_part_of_PBE0's_value_kJ_per_mol": -1.0}, "saddle_in_PBE0-D3(BJ)": {"imaginary_wavenumber_cm⁻¹": 1378, "breaking": [{"bond": "Al–H", "length_Å": 1.694, "order": 0.6}, {"bond": "Al–N", "length_Å": 1.914, "order": 0.81}], "forming": [{"bond": "N–H", "length_Å": 1.499, "order": 0.34}], "moving_hydrogen's_intrinsic_charge_e": 0.03, "centre's_intrinsic_charge_e": 0.36, "atoms_Å": "Al 0.000 0.000 0.000; H -0.890 -1.168 -0.845; H 1.021 -0.314 1.216; C -2.031 -1.431 2.829; C -1.680 -1.984 1.458; N -1.608 -0.936 0.450; C -2.893 -0.510 -0.062; H -1.290 -0.691 3.137; H -2.039 -2.232 3.571; H -3.015 -0.961 2.834; H -0.709 -2.481 1.504; H -2.415 -2.739 1.153; H -3.451 0.057 0.687; H -2.732 0.146 -0.922; H -3.505 -1.363 -0.373"}}, "rates": {"method": "Transition-state theory for this one path, with no tunnelling or recrossing. It's capped where the step or its reverse would outrun the collisions of hard spheres 5 Å across. It's the forward rate alone, in the high-pressure limit, so a small molecule at a reactor's pressure can be far slower, and a surface far faster. The rates aren't checked against measurements, and an error of 10 kJ/mol changes one 8-fold at 300 °C. The methods share their entropies, whose error can be tenfold too, and isn't in the spread.", "200 °C": {"log10_of_the_rate_per_s": {"ωB97M-V": -18.7, "PBE0-D3(BJ)": -16.3, "r²SCAN-D4": -15.6, "ωB97M(2)": -18.7, "CCSD(T)": -17.3}, "spread_across_methods_in_powers_of_ten": 3.1, "in_ωB97M-V": {"set_by": "the saddle", "ΔH_kJ_per_mol": 285, "log10_of_the_prefactor_of_exp(−ΔH/RT)_per_s": 12.8}}, "300 °C": {"log10_of_the_rate_per_s": {"ωB97M-V": -13.1, "PBE0-D3(BJ)": -11.2, "r²SCAN-D4": -10.6, "ωB97M(2)": -13.2, "CCSD(T)": -12.0}, "spread_across_methods_in_powers_of_ten": 2.6, "in_ωB97M-V": {"set_by": "the saddle", "ΔH_kJ_per_mol": 284, "log10_of_the_prefactor_of_exp(−ΔH/RT)_per_s": 12.8}}, "400 °C": {"log10_of_the_rate_per_s": {"ωB97M-V": -9.2, "PBE0-D3(BJ)": -7.6, "r²SCAN-D4": -7.0, "ωB97M(2)": -9.3, "CCSD(T)": -8.2}, "spread_across_methods_in_powers_of_ten": 2.2, "in_ωB97M-V": {"set_by": "the saddle", "ΔH_kJ_per_mol": 284, "log10_of_the_prefactor_of_exp(−ΔH/RT)_per_s": 12.8}}}, "species": [{"species": "AlH2(NEtMe)", "name": "(ethylmethylamido)dihydridoaluminium", "formula": "C3H10AlN", "spin": "singlet", "starts_relaxed": {"by the learned potential": 32, "by DFT, until clearly higher": 2}, "in_PBE0-D3(BJ)": {"bonds_to_the_centre": [{"ligand": "H", "count": 2, "distances_Å": {"Al–H": 1.583}, "bond_order": 0.92, "relaxed_force_constant_N_per_m": 212, "ligand's_intrinsic_charge_e": -0.23}, {"ligand": "NEtMe", "count": 1, "distances_Å": {"Al–N": 1.771}, "bond_order": 0.99, "relaxed_force_constant_N_per_m": 388, "ligand's_intrinsic_charge_e": -0.35}], "angles_degrees": {"H–Al–H": [125], "H–Al–N": [117, 118]}, "centre's_charge_e": {"intrinsic": 0.81, "Bader": 2.27}, "dipole_moment_D": 1.05, "highest_filled_level_eV": -6.46, "orbital_gap_eV": 5.6, "zero_point_energy_kJ_per_mol": 326.3, "entropy_at_298_K_J_per_mol_K": 354, "strongest_harmonic_infrared_bands_[cm⁻¹,km/mol]": [[584, 174], [767, 247], [1223, 84], [1928, 345], [2991, 85]], "atoms_Å": "Al 0.000 0.000 0.000; H -0.167 0.924 -1.274; H 1.365 -0.283 0.749; C -2.145 -1.111 3.015; C -1.432 -1.663 1.791; N -1.454 -0.785 0.638; C -2.763 -0.628 0.046; H -1.699 -0.163 3.324; H -2.069 -1.812 3.849; H -3.206 -0.939 2.826; H -0.389 -1.867 2.050; H -1.879 -2.632 1.520; H -3.475 -0.137 0.719; H -2.699 -0.021 -0.859; H -3.191 -1.600 -0.233"}}, {"species": "AlH", "name": "aluminium monohydride", "formula": "HAl", "spin": "singlet", "spins_tried": ["singlet", "triplet"], "starts_relaxed": {"by the learned potential": 14, "by DFT, until clearly higher": 2}, "in_PBE0-D3(BJ)": {"bonds_to_the_centre": [{"ligand": "H", "count": 1, "distances_Å": {"Al–H": 1.665}, "bond_order": 0.94, "relaxed_force_constant_N_per_m": 153, "ligand's_intrinsic_charge_e": -0.26}], "centre's_charge_e": {"intrinsic": 0.26, "Bader": 0.78}, "dipole_moment_D": 0.12, "highest_filled_level_eV": -5.83, "orbital_gap_eV": 4.01, "zero_point_energy_kJ_per_mol": 9.8, "entropy_at_298_K_J_per_mol_K": 188, "strongest_harmonic_infrared_bands_[cm⁻¹,km/mol]": [[1635, 704]], "atoms_Å": "Al 0.000 0.000 0.000; H -1.273 0.524 0.938"}}, {"species": "HNEtMe", "name": "ethylmethylamine", "formula": "C3H9N", "smiles": "CCNC", "spin": "singlet"}], "notes_on_the_results": {"doubts": ["The DFT code warned of the saddle in ωB97M-V (changed spin), so that method's value is less sure.", "The DFT code warned of the saddle in ωB97M(2) (changed spin), so that method's value is less sure.", "The DFT code warned of the saddle in r²SCAN-D4 (changed spin, unstable start), so that method's value is less sure."]}, "run_times": ["search over shapes, conformers and spins, with the learned potential OrbMol-v2, 3 runs (2 to 15 atoms): 13 to 93 s each on 4 vCPUs (AMD EPYC, Intel Xeon).", "PBE0-D3(BJ) relaxations and vibrations, in the DFT code, 3 runs (2 to 15 atoms): 14 to 117 s each on 4 vCPUs (AMD EPYC).", "single points in four functionals, with PBE0's charges and bond orders, in the DFT code, 4 runs (2 to 15 atoms): 17 to 189 s each on 4 vCPUs (AMD EPYC).", "CCSD(T) in a triple-zeta basis, and MP2 in a quadruple-zeta one, in the DFT code, 2 runs (15 atoms): 42 to 52 s each on 16 vCPUs (AMD EPYC).", "CCSD(T) in a triple-zeta basis, and MP2 in a quadruple-zeta one, in the DFT code (2 atoms): 6 s on 4 vCPUs (AMD EPYC).", "CCSD(T) in a triple-zeta basis, and MP2 in a quadruple-zeta one, in the DFT code (13 atoms): 26 s on 8 vCPUs (AMD EPYC).", "search for the saddle point, with the learned potential OrbMol-v2 (15 atoms): 197 s on 4 vCPUs (AMD EPYC).", "PBE0-D3(BJ) saddle search and vibrations, in the DFT code (15 atoms): 182 s on 4 vCPUs (AMD EPYC)."]}